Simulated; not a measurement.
{"formula": "Ba6IrPd", "space_group": "C2/m", "property": "Mössbauer parameters", "of": {"nucleus": "193Ir"}, "method": {"name": "r²SCAN+rVV10", "program": "our DFT code", "known_error": "In our tests its isomer shifts missed 7 measured ones by 0.12 mm/s on average, of a range of 2.5, but none was in an alloy."}, "notes": ["The parameters are for atoms at rest. They are calculated with harder PAW data than usual. Velocities are for the γ ray of 73 keV. The splitting has the sign of eQVzz, for the ground level's tabulated quadrupole moment Q of +751 mb (Stone, IAEA, INDC(NDS)-0833, 2021).", "The isomer shift is against Ir metal, from the density at the nucleus by a straight line that is fitted to the measured shifts of 7 sites. So few sites make the known error itself unsure, and five of them are complex ions, which we calculated in salts of our own choice. We have compared this nucleus's splitting with measurement in only one oxide, where they agreed.", "Spin–orbit coupling is left out, which can move the gradients at and beside Ir. In our tests it moved some heavy elements' by next to nothing, and Bi's in Bi₂Se₃ by over half.", "In our repeats, our DFT code's and VASP's largest splittings of this nucleus differed by over a quarter in 8 of 34 crystals."], "values": {"sites": {"Ir": {"isomer_shift_mm_per_s": 3.12}}}, "structure": {"cell": {"a": 7.741, "b": 13.542, "c": 7.73, "beta": 107.68}, "sites": [["Ba", "4i", 0.2482, 0, 0.7602], ["Ba", "8j", 0.2377, 0.1543, 0.245], ["Ir", "2a", 0, 0, 0], ["Pd", "2d", 0, 0.5, 0.5]], "relaxed_in": "r²SCAN+rVV10", "starting_structure": "a calculated one from the Open Quantum Materials Database"}, "ground_state": {"method": "r²SCAN+rVV10", "program": "our DFT code", "energy_above_hull_meV_per_atom": 14, "magnetic_order": "none"}, "notes_on_the_results": {"notes": ["By Löwdin's projections, Ir's d orbitals hold 8.32 electrons, and dxy + dx²−y² − (dxz + dyz)/2 − dz² is −0.01, with z along the axis of Vzz. These counts move charge from anions to cations, so they compare only between sites with like neighbours, and to about 0.03 electron. A positive imbalance makes Vzz more positive, but uneven p orbitals, which aren't counted, often outweigh it."]}, "run_times": {"this_property": ["Our DFT code, r²SCAN+rVV10 single point with electric field gradients, 2 runs (8 atoms, 800 eV cutoff): 1.8 min (525 k-points) and 3.0 min (972 k-points) on 16 vCPUs (AMD EPYC).", "Our DFT code, r²SCAN+rVV10 single point (8 atoms, 294 k-points): 21 s on 16 vCPUs (AMD EPYC).", "Together these used 82 vCPU-minutes."]}}